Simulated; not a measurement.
{"formula": "CuZnF5", "space_group": "C2/c", "property": "relaxed structure and formation energy", "method": {"name": "r²SCAN", "program": "dft", "known_error": "On oxides and halides in our tests, it missed measured formation enthalpies by 0.07 eV per atom and volumes by 1% on average. Its competing phases and elements may have used any of our builds. Put on one zero, their energies agreed within 0.13 meV per atom in nine of ten, but about one magnetic run in fifty ended in another state."}, "notes": ["A learned potential took the relaxation's first steps, and DFT finished it. No distortion of lower symmetry was looked for, except any that an order of spins or orbitals brings, so the crystal may be unstable against one.", "The hull is built from a list of measured and predicted phases of these elements, in the same method. Most of those were relaxed by a learned potential and then loosely by DFT, which in a few left the potential's cell as it was.", "In our tests the cohesive energies of 22 transition metals missed by 0.4 eV per atom on average, and a compound carries its elements' errors in proportion.", "A label such as F1 counts that element's sites, in the structure's order.", "The formation energy is relative to fcc Cu, hcp Zn and F₂ molecules.", "Its gap is called direct or indirect in the zone of the magnetic cell, which is twice as large as the crystal's primitive cell and folds its bands.", "r²SCAN can choose the wrong magnetic order, or give one to a crystal that really has none."], "caution": "Some of these results are doubtful; see the notes after them.", "values": {"formation_energy_eV_per_atom": -2.019, "energy_above_hull_meV_per_atom": 41, "cohesive_energy_eV_per_atom": 3.41, "band_gap_eV": 1.02, "gap_is_direct": true, "least_direct_gap_eV": 1.02, "density_g_per_cm3": 4.52, "volume_Å3_per_atom": 11.74, "magnetic_order": "antiferromagnetic", "kind_of_order_is_decided_in_this_method": true, "net_moment_μB_per_formula_unit": 0.0, "dimensions_of_bonding": 3, "is_polar": false, "nearest_neighbours_Å": {"Cu–F": 1.87, "Zn–F": 1.9}, "neighbours": {"Cu": "6 F (2 at 1.87, 2 at 1.88 and 2 at 1.89 Å) [CuF₆ octahedron, angles 83 to 97°]", "Zn": "7 F (4 at 1.90 to 2.03 and 3 at 2.29 to 2.38 Å) [distorted ZnF₇ pentagonal bipyramid]", "F1": "2 Cu at 1.89 Å (145° apart) and 1 Zn at 2.29 Å", "F2": "1 Cu at 1.88 Å and 2 Zn at 2.03 and 2.38 Å", "F3": "1 Cu at 1.87 Å and 1 Zn at 1.90 Å (Cu–F–Zn 167°)"}, "shortest_distances_of_other_pairs_Å": {"Cu–Zn": 3.39, "Cu–Cu": 3.61, "Zn–Zn": 3.63}, "lowest_mixture_of_other_formulas": [{"formula": "CuF3", "space_group": "R-3c", "share_of_atoms": 0.571, "formation_energy_eV_per_atom": -1.662, "structure_is_from": "our own calculations"}, {"formula": "ZnF2", "space_group": "P4_2/mnm", "share_of_atoms": 0.429, "formation_energy_eV_per_atom": -2.591, "structure_is_from": "the Materials Project"}], "energy_above_that_mixture_meV_per_atom": 41}, "structure": {"cell": {"a": 8.291, "b": 6.092, "c": 7.221, "beta": 115.63}, "sites": [["Cu", "4a", 0, 0, 0], ["Zn", "4e", 0, 0.4706, 0.25], ["F", "4e", 0, 0.0938, 0.25], ["F", "8f", 0.026, 0.3019, 0.9673], ["F", "8f", 0.2468, 0.0465, 0.6349]], "relaxed_in": "r²SCAN", "before_relaxation": {"source": "a guess, made by putting other elements into another crystal's structure, and relaxing or resizing it with learned potentials", "space_group": "C2/c", "cell": {"a": 8.372, "b": 5.871, "c": 7.572, "beta": 117.27}, "sites": [["Cu", "4a", 0, 0, 0], ["Zn", "4e", 0, 0.462, 0.25], ["F", "4e", 0, 0.1193, 0.25], ["F", "8f", 0.0233, 0.3014, 0.956], ["F", "8f", 0.2431, 0.0379, 0.6324]]}}, "notes_on_the_results": {"notes": ["Through its 6 F, Cu shares edges with 2 Zn, and corners with 2 Cu (Cu–F–Cu 145°) and 4 Zn. Through its 7 F, Zn shares edges with 2 Cu and 2 Zn, and corners with 4 Cu.", "Another structure of this formula, one from the Materials Project in space group P2_1/c, lies 1 meV per atom above the crystal, which counts as a tie, and its volume is about 2% smaller.", "In its magnetic order, a distortion strains the crystal by up to 1.2% and shifts atoms by up to 0.09 Å, which is averaged out in the structure that is given.", "Without a U, the gap in r²SCAN of a compound with moments on an open d shell can be several times too narrow."]}, "run_times": {"relaxation_and_ground_state": ["The learned potential PET-MAD, first guess at the structure, which DFT may not use (14 atoms): 13 s on 4 vCPUs (AMD EPYC).", "r²SCAN single point, 7 runs (14 atoms): from 12 s (75 k-points, light settings) to 26 s (96 k-points, spin-polarised, light settings) on 4 vCPUs (Intel Xeon), summing to 2.2 min.", "r²SCAN single point, 13 runs (spin-polarised): from 5 s (14 atoms, 75 k-points, light settings) to 26 s (56 atoms, 24 k-points, light settings) on 16 vCPUs, summing to 3.0 min.", "r²SCAN relaxation, 3 runs (spin-polarised): from 19 s (14 atoms, 128 k-points, 2 steps) to 38 s (28 atoms, 64 k-points, 9 steps) on 16 vCPUs, summing to 77 s.", "r²SCAN single point with band energies, 2 runs (28 atoms, 120 k-points, spin-polarised): 45 s (bands at 115 k-points) and 57 s (bands at 15 k-points) on 16 vCPUs (Intel Xeon).", "Together these used 1.8 vCPU-hours."]}}